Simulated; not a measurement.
{"formula": "MgRuSi", "space_group": "I4mm", "property": "orbital make-up of the electronic states", "method": {"name": "r²SCAN, with Löwdin's projections of the states", "program": "our DFT code", "known_error": "In our tests on 61 crystals, our DFT code and VASP agreed within 0.05 eV on a centre and 1 point on a share nine times in ten, but another choice of orbitals often changes a share by 10 to 60% of itself, and typically moves a centre by 0.1 eV, or by 0.3 for an early metal's d and 0.7 for a metal's p."}, "notes": ["Our DFT code projects the states on free atoms' orbitals, made orthogonal by Löwdin's method, and our own script averages over energy, so counts and shares are approximate.", "A shell's centre is the mean energy of the middle 80% of its filled states, over all its element's atoms, and its marks are the means around their 10% and 90% points. Its count includes its share of the bonds, so a formally empty shell has one too.", "Energies are from the Fermi level, and states are counted down to −12 eV, or −17 for Si 3p. A shell may have gaps between its marks, so its centre is a mean and needn't be a level. Weight in a distant band can pull a mark far out, and the centre too.", "Densities of states are of both spins, and are converged to about 5%, except beside narrow peaks and in dips. Those at the Fermi level are averaged over about 0.1 eV, so beside a steep edge they take in its tail.", "The rest of the states lies in shells that aren't named, such as most elements' outer s, or in no orbital, as between the atoms. Most metals' empty p shells aren't projected on, so their neighbours' counts and shares take in part of that weight."], "caution": "The crystal's structure or ground state is in some doubt; see the notes after the results.", "structure": {"cell": {"a": 3.081, "c": 9.199}, "sites": [["Mg", "2a", 0, 0, 0], ["Ru", "2a", 0, 0, 0.3091], ["Si", "2a", 0, 0, 0.6937]], "relaxed_in": "r²SCAN", "starting_structure": "a calculated one from the Open Quantum Materials Database"}, "values": {"filled_shells": {"Ru 4d": {"electrons_per_atom": 7.8, "centre_eV": -3.07, "lower_mark_eV": -5.8, "upper_mark_eV": -1.5}, "Si 3p": {"electrons_per_atom": 3.0, "centre_eV": -4.23, "lower_mark_eV": -7.2, "upper_mark_eV": -1.3}}, "states_at_the_fermi_level_per_eV_per_atom": 0.084, "mean_states_per_eV_per_atom_in_ranges_from_the_fermi_level": {"−1.5 to 0 eV": 0.31, "−0.3 to 0 eV": 0.039, "0 to 0.3 eV": 0.22, "0 to 1.5 eV": 0.37}, "shares_at_the_fermi_level_percent": {"Ru 4d": 57, "Si 3p": 25, "the rest": 18}, "states_at_the_fermi_level_per_eV_per_atom_of_its_element": {"Ru 4d": 0.14, "Si 3p": 0.064}}, "ground_state": {"method": "r²SCAN", "program": "our DFT code", "energy_above_hull_meV_per_atom": 43, "magnetic_order": "none"}, "notes_on_the_results": {"notes": ["Within 1.5 eV of the Fermi level the density of states, per eV and atom and averaged over about 0.1 eV, is highest (1.18) at the lower end of that range. Within 1.5 eV of the Fermi level it is lowest (0.036) at −0.15 eV.", "The remaining notes are on the crystal's structure and ground state.", "The crystal lies 43 meV per atom above another structure of this formula, one from OQMD in space group Pnma."]}, "run_times": {"this_property": ["Our DFT code, r²SCAN single point with density of states (3 atoms, 12×12×12 k-mesh, 22×22×22 k-mesh for the density of states): 41 s on 4 vCPUs (Intel Xeon)."]}}